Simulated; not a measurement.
{"formula": "MgPd2Au8", "space_group": "Immm", "property": "electric field gradients and quadrupole couplings", "method": {"name": "r²SCAN", "program": "our DFT code", "known_error": "These runs use's own PAW data, which differ from the ground state's."}, "notes": ["The gradients are for atoms at rest. Vzz is the tensor's principal value of largest size. A coupling is the size of eQVzz/h, for the isotope's tabulated quadrupole moment Q (Stone, IAEA, INDC(NDS)-0833, 2021). A site's number counts its element's sites in the structure's order.", "Spin–orbit coupling is left out, which can move the gradients at and beside Au. In our tests it moved some heavy elements' by next to nothing, and Bi's in Bi₂Se₃ by over half."], "caution": "Some of these results are doubtful; see the notes after them.", "values": {"sites": {"Mg": {"Vzz_1e21_V_per_m2": -0.72, "asymmetry": 0.38, "isotope": "25Mg", "quadrupole_coupling_size_MHz": 3.47, "highest_NQR_line_MHz": 1.01}, "Pd": {"Vzz_1e21_V_per_m2": -1.02, "asymmetry": 0.05, "isotope": "105Pd", "quadrupole_coupling_size_MHz": 16.3, "highest_NQR_line_MHz": 4.9}, "Au1": {"Vzz_1e21_V_per_m2": -12.4, "asymmetry": 0.31, "Vzz_axis": "along c", "isotope": "197Au", "quadrupole_coupling_size_MHz": 165, "highest_NQR_line_MHz": 83.5}, "Au2": {"Vzz_1e21_V_per_m2": 5.99, "asymmetry": 0.27, "Vzz_axis": "along c", "isotope": "197Au", "quadrupole_coupling_size_MHz": 79.2, "highest_NQR_line_MHz": 40.1}, "Au3": {"Vzz_1e21_V_per_m2": -8.52, "asymmetry": 0.92, "Vzz_axis": "along a", "isotope": "197Au", "quadrupole_coupling_size_MHz": 113, "highest_NQR_line_MHz": 63.8}}}, "structure": {"cell": {"a": 4.193, "b": 7.371, "c": 12.539}, "sites": [["Mg", "2a", 0, 0, 0], ["Pd", "4i", 0, 0, 0.3188], ["Au", "4h", 0, 0.21, 0.5], ["Au", "4j", 0.5, 0, 0.1553], ["Au", "8l", 0, 0.264, 0.1576]], "relaxed_in": "r²SCAN", "starting_structure": "a calculated one from the Alexandria database"}, "ground_state": {"method": "r²SCAN", "program": "our DFT code", "energy_above_hull_meV_per_atom": 74, "magnetic_order": "none"}, "notes_on_the_results": {"notes": ["By Löwdin's projections in our DFT code, Au1's d orbitals hold 9.77 electrons, and dxy + dx²−y² − (dxz + dyz)/2 − dz² is +0.03, with z along the axis of Vzz; Au2's d orbitals hold 9.78 electrons, and dxy + dx²−y² − (dxz + dyz)/2 − dz² is −0.01, with z along the axis of Vzz; Au3's d orbitals hold 9.78 electrons, and dxy + dx²−y² − (dxz + dyz)/2 − dz² is +0.01, with z along the axis of Vzz. These counts move charge from anions to cations, so they compare only between sites with like neighbours, and to about 0.03 electron. A positive imbalance makes Vzz more positive, but uneven p orbitals, which aren't counted, often outweigh it.", "The gradient at Pd is what is left of large parts that cancel. In our repeats of gradients over 0.3 × 10²¹ V/m² that passed our other checks, our DFT code's and VASP's sizes differed by over a quarter at 3 of 36 sites of Pd.", "The gradient at Au1, Au2 and Au3 is less sure than the known error says. Those of linear gold(I) were 11 to 38% too small, and those of square-planar gold(III) up to 1.9 mm/s off, most of all where the measured one is near zero.", "At Mg and Pd, a coarser mesh of k-points may change the gradient by up to a quarter, or by 0.04 × 10²¹ V/m² where it is small.", "Where the asymmetry is near 1, Vzz's sign and axis say little."]}, "run_times": {"this_property": ["Our DFT code, r²SCAN single point with electric field gradients (11 atoms, 960 k-points): 68 s on 4 vCPUs (Intel Xeon).", "Our DFT code, r²SCAN single point with electric field gradients on a coarser k-mesh as a check (11 atoms, 480 k-points): 61 s on 4 vCPUs (Intel Xeon).", "Our DFT code, r²SCAN single point (11 atoms, 480 k-points): 30 s on 4 vCPUs (AMD EPYC).", "Together these used 11 vCPU-minutes."]}}